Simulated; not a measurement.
{"formula": "PbPuF6", "space_group": "R-3m", "property": "effective masses", "method": {"name": "r²SCAN without spin–orbit coupling or phonons, as the bare bands' conductivity masses, averaged over each edge's carriers at 300 K", "program": "The DFT code and BoltzTraP2 26.3.1", "known_error": "We have no test on magnets or on bands as narrow as its electrons', whose masses depend strongly on the functional, and whose real carriers often hop as small polarons."}, "notes": ["A carrier's mass is the harmonic mean over directions.", "The distance to the next band is the least at one k-point, among the states within 0.1 eV of the edge.", "A density-of-states mass is that of one band with both spins which would hold as many carriers.", "The moments are held in their order, which a real crystal may have lost at 300 K. Another order, even of nearly the same energy, can halve or double a heavy mass.", "In reality an actinide's 5f bands are much changed by spin–orbit coupling and by correlation, which are left out, so the figures for any edge that is made of them are only a rough guide.", "Coordinates of k are in the reciprocal axes of the conventional cell.", "The remaining notes are on the crystal's structure and ground state.", "A partly filled 5f shell has several states in r²SCAN, and a calculation can end in one that is up to 0.1 eV per atom above the lowest, with another gap and another ranking of the magnetic orders. An order of the 5f electrons can distort a crystal far more here than it really does: in our tests it strained a cubic one by 3.5%.", "r²SCAN puts the filled 5f levels of plutonium too high and the empty ones too low, so the real gap may be much wider than r²SCAN's, as it was by 1.5 to 2 eV in our tests of three dioxides.", "r²SCAN can choose the wrong magnetic order, or give one to a crystal that really has none."], "caution": "Some of these results are doubtful; see the notes after them.", "values": {"electron_mass_mₑ": 18, "electron_masses_by_direction_mₑ": {"in the ab plane": 16, "along c": 22}, "electron_density_of_states_mass_mₑ": 12, "effective_density_of_conduction_states_at_300_K_per_cm3": 1e+21, "conduction_bottom_at": "zone-boundary point k = (0, 0.5, 1)", "distance_to_the_next_conduction_band_of_its_spin_eV": 0.46, "distance_to_the_conduction_bottom_of_the_other_spin_eV": 0.99, "hole_mass_mₑ": 2.3, "hole_masses_by_direction_mₑ": {"in the ab plane": 2.2, "along c": 2.4}, "hole_density_of_states_mass_mₑ": 1.3, "effective_density_of_valence_states_at_300_K_per_cm3": 3.5e+19, "valence_top_at": "zone-boundary point k = (0, 0, 1.5)", "distance_to_the_next_valence_band_of_its_spin_eV": 0.42, "distance_to_the_valence_top_of_the_other_spin_eV": 1.24}, "structure": {"cell": {"a": 6.391, "c": 16.564}, "sites": [["Pb", "3a", 0, 0, 0], ["Pu", "3b", 0, 0, 0.5], ["F", "18h", 0.1557, 0.8443, 0.5789]], "relaxed_in": "r²SCAN", "starting_structure": "a calculated one from the Open Quantum Materials Database"}, "ground_state": {"method": "r²SCAN", "program": "dft", "energy_above_hull_meV_per_atom": 74, "magnetic_order": "ferromagnetic", "kind_of_order_is_decided_in_this_method": false}, "notes_on_the_results": {"notes": ["The gap of these bands, 1.21 eV, is well under HSE06's, 3.79, so their edges may be other states than the real ones, or have other shapes.", "The remaining notes are on the crystal's structure and ground state.", "The crystal's relaxation began in space group Fm-3m with 8 atoms in the primitive cell, and didn't keep that symmetry.", "The ground state's moments on plutonium are the spins alone, without the orbital moments that spin–orbit coupling brings. The real moments on plutonium, and their order, may be quite different, or they may vanish.", "The magnetic order is undecided, since the lowest states are too close to rank with confidence.", "The gap depends on the order: in r²SCAN and on the same k-points, another state, with opposed spins and no net moment, has a gap that is 0.14 eV wider."]}, "run_times": {"this_property": ["r²SCAN single point with band energies, 4 runs (8 atoms, 6×6×6 k-mesh, spin-polarised): from 9 s (bands at 40 k-points) to 56 s (bands at 320 k-points) on 16 vCPUs, summing to 2.3 min.", "BoltzTraP2, band interpolation and Boltzmann transport (8 atoms, 5 bands, 116 irreducible k-points): 6 s on 4 vCPUs (AMD EPYC).", "Together these used 37 vCPU-minutes."]}}